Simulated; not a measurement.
{"formula": "TlAgPuBr5", "space_group": "C2/c", "property": "electric field gradients and quadrupole couplings", "method": {"name": "r²SCAN+U (U = 1 eV on Pu)", "program": "dft", "known_error": "In our tests on 74 crystals, none a known magnet or with a U, 83 quadrupole couplings lay typically 10% from the measured ones, but small ones can be far off, and in four salts with nearly degenerate d orbitals Fe's Mössbauer splittings were mostly 1.6 to 3 times too large."}, "notes": ["The gradients are for atoms at rest. Vzz is the tensor's principal value of largest size. A coupling is the size of eQVzz/h, for the isotope's tabulated quadrupole moment Q (Stone, IAEA, INDC(NDS)-0833, 2021). A site's number counts its element's sites in the structure's order.", "Spin–orbit coupling is left out, which can move the gradients at and beside Tl and Pu. In our tests it moved some heavy elements' by next to nothing, and Bi's in Bi₂Se₃ by over half.", "We haven't compared a gradient at Tl with measurement, so the known error doesn't cover it.", "The gradients are those of the magnetic state, whose order, uneven filling of the orbitals or slight distortion can give a site a gradient or an asymmetry that the structure's symmetry forbids. Where it makes a site's atoms differ, the largest is given. An NQR line leaves out the hyperfine field of that order, which would split it.", "The remaining notes are on the crystal's structure and ground state.", "With spin–orbit coupling a gap in r²SCAN+U is usually too narrow, so it needn't be nearer the real one than the gap without.", "r²SCAN+U can choose the wrong magnetic order, or give one to a crystal that really has none."], "caution": "Some of these results are doubtful; see the notes after them.", "structure": {"cell": {"a": 9.167, "b": 12.651, "c": 10.484, "beta": 109.76}, "sites": [["Tl", "4e", 0, 0.3727, 0.25], ["Ag", "4e", 0, 0.6746, 0.25], ["Pu", "4a", 0, 0, 0], ["Br", "4e", 0, 0.1007, 0.25], ["Br", "8f", 0.1348, 0.1961, 0.6183], ["Br", "8f", 0.188, 0.4317, 0.9663]], "relaxed_in": "r²SCAN+U (U = 1 eV on Pu)", "starting_structure": "a calculated one from the Alexandria database"}, "values": {"sites": {"Tl": {"Vzz_1e21_V_per_m2": 12.2, "asymmetry": 0.82}, "Ag": {"Vzz_1e21_V_per_m2": -2.82, "asymmetry": 0.7}, "Pu": {"Vzz_1e21_V_per_m2": null}, "Br1": {"Vzz_1e21_V_per_m2": -9.25, "asymmetry": 0.91, "Vzz_axis": "at 88° to its shortest bond (to Pu)", "isotope": "79Br", "quadrupole_coupling_size_MHz": 69.0, "highest_NQR_line_MHz": 39.0}, "Br2": {"Vzz_1e21_V_per_m2": 11.8, "asymmetry": 0.7, "Vzz_axis": "at 22° to its shortest bond (to Ag)", "isotope": "79Br", "quadrupole_coupling_size_MHz": 88.0, "highest_NQR_line_MHz": 47.5}, "Br3": {"Vzz_1e21_V_per_m2": 12.9, "asymmetry": 0.5, "Vzz_axis": "at 19° to its shortest bond (to Ag)", "isotope": "79Br", "quadrupole_coupling_size_MHz": 96.6, "highest_NQR_line_MHz": 50.3}}}, "ground_state": {"method": "r²SCAN+U", "program": "dft", "energy_above_hull_meV_per_atom": 44, "magnetic_order": "ferromagnetic", "kind_of_order_is_decided_in_this_method": false}, "notes_on_the_results": {"notes": ["In 10²¹ V/m², Vzz comes out as +15.1 (asymmetry 0.72) at Pu. That isn't given as a value, since the f shell may be partly filled, and this calculation can't be relied on for which of its orbitals are filled.", "By Löwdin's projections, Br1's p orbital along the axis of Vzz holds 1.84 electrons, and the two across it 1.75 each on average; Br2's p orbital along the axis of Vzz holds 1.75 electrons, and the two across it 1.83 each on average; Br3's p orbital along the axis of Vzz holds 1.75 electrons, and the two across it 1.83 each on average. These counts move charge from anions to cations, so they compare only between sites with like neighbours, and to about 0.03 electron. In our tests an imbalance of under 0.2 electron followed the gradient poorly.", "Where the asymmetry is near 1, Vzz's sign and axis say little.", "The remaining notes are on the crystal's structure and ground state.", "The ground state's moments on plutonium are the spins alone, without the orbital moments that spin–orbit coupling brings. The real moments on plutonium, and their order, may be quite different, or they may vanish.", "The magnetic order is undecided, since the lowest states are too close to rank with confidence.", "The electrons with a U may settle in several states, and this is the lowest that a search found in this cell."]}, "run_times": {"this_property": ["r²SCAN+U single point with electric field gradients (16 atoms, 96 k-points, spin-polarised): 1.8 min on 16 vCPUs (Intel Xeon).", "r²SCAN+U single point (16 atoms, 96 k-points, spin-polarised): 1.8 min on 16 vCPUs (Intel Xeon).", "Together these used 57 vCPU-minutes."]}}